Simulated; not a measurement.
{"fragment": "O", "formula": "O", "covered_by": "O*, 10 in the cell, or 9.9 a nm²", "face": "Rh(111)", "about": "Part of a network of reactions for the thermal atomic layer deposition of Rh on itself. The slab was cut from the crystal at rev-vdW-DF2's lattice (a = 3.811 Å), and is 6.6 Å thick, with its lowest 50% of atoms held. In rev-vdW-DF2's tests of this slab with Cl, CO and an adatom, a finer k-mesh than the energies' moved an energy of adsorption by up to 0.01 eV (0.6%), a wider cell (where the site was the same) by 0.04 eV (2.1%), and more held layers by 0.06 eV (3.0%), where the percentages are of those energies' mean size. The clean slab has no moment in rev-vdW-DF2, but r²SCAN+rVV10 has a magnetic state that is 3 meV an atom lower, which isn't used.", "method": "Plane-wave PAW DFT in our DFT code. rev-vdW-DF2 made the structures and vibrations, from starts that learned potentials proposed, and r²SCAN+rVV10, optB88-vdW and RPBE are single points on those structures. optB88-vdW is close kin to rev-vdW-DF2, so their agreement shows little. RPBE has no dispersion, so it binds large fragments too weakly, to the slab and to each other. A star marks what is adsorbed. Energies are electronic, with no zero-point energy unless they say so. PET-MAD ran with D3 dispersion. The slab is Rh64, with its lowest 32 atoms held, in a cell of 1.01 nm² by 20 Å, with a dipole correction. Its k-mesh is 2×2 shifted for structures and 3×3 shifted for energies, which are extrapolated from a Gaussian smearing of 0.2 eV. Each energy had a search for lower electronic states. rev-vdW-DF2's also tested for a magnet, and the other methods have spin only where it found one. In a bond or a structure the slab's atoms are marked (s) and the layer's (l), and z is from the slab's highest atom under the layer alone. Atoms count as bonded within 1.22 times the sum of their covalent radii plus 0.1 Å, and hollows of different stacking aren't told apart. Wavenumbers are with the slab held still, so by the reduced mass the stretch of a bond to one of its atoms is too low, by up to about half where that atom is much the lighter. The layer is held still too, so the stretch of a heavy atom's bond to one of its light atoms can be several times too low. The layer's copies are spectators, and whatever the equation names is added to them. Every structure has that same count, which stay whole on the slab but are arranged anew, and its energy is taken against the layer alone, as its own search arranged it, which needn't be the lowest way. What is added can squeeze the spectators into the rest of a small cell, which can cost more than on a wide face at this coverage. Only a metal atom that is added, bare or in a complex, may bond to spectators, and not if one of its ligands is their like. Any other bond to one counts as another species, and so as another step. Whether such a layer would form, or last at a process's temperature, isn't tested here.", "the_layer_alone_in_rev-vdW-DF2": {"copies_by_their_bonds": {"O to 3 Rh": 10}}, "known_errors": ["Against 9 binding energies of H, O and small molecules on Ru, Rh and Ir, derived from measurements, the mean absolute error was 0.33 eV (29% of the mean size) in rev-vdW-DF2, 0.49 (43%) in r²SCAN+rVV10, 0.33 (29%) in optB88-vdW and 0.29 (25%) in RPBE. In rev-vdW-DF2, all of them were too strong. RPBE's error is mostly that of NH₃ and two alkanes, which it binds too weakly or not at all. In rev-vdW-DF2, 7 differences between them of over 0.2 eV (0.61 on average) were 25% off, and 100% had the right sign. So rev-vdW-DF2 missed our pass mark (0.2 eV and 25%, with differences under 50% off and 85% right in sign). Trends between faces are barely tested. No measured case had a halogen, a precursor or a large ligand, or was on Mo or a compound.", "That check is of clean faces. Among spectators only two values were checked, water's binding among O on Ru and CO's barrier to burning among O on Rh (with 0.44 of a layer, against the measured 0.5), and the mean absolute error was 0.18 eV (20% of the mean size) in rev-vdW-DF2, 0.33 (37%) in r²SCAN+rVV10, 0.18 (21%) in optB88-vdW and 0.27 (30%) in RPBE. These are too few for a pass.", "A lower arrangement may exist. A fragment that is no step's reactant has seldom had such a start.", "Of 161 random states and tops on covered faces, a search twice as long from another seed found one lower by over 0.1 eV for 29 (18%), by 1.12 eV at most, and only a higher one for 25. It found one for 1 of the 2 that had none.", "In 14 random cases with no spin in the narrower cells, VASP's r²SCAN+rVV10 gave the saddles' heights over their two ends within 0.008 eV of this program's on average (1.0% of their mean size), and 0.04 eV at worst."], "search": "The learned potential PET-MAD relaxed 56 starts, and then 64 changes to the lowest. Another learned potential relaxed the lowest again. DFT relaxed 7 of the proposed structures. The given state is from one that was taken from the path of a step.", "reaction": "H2O(g) → O* + H2(g)", "its_energy_eV": {"covered": {"rev-vdW-DF2": 1.39, "r²SCAN+rVV10": 1.27, "optB88-vdW": 1.39, "RPBE": 1.97, "range": "0.70 eV, 47% of their mean size (0.12 eV without RPBE)", "signs": "agree"}, "clean": {"rev-vdW-DF2": 0.21, "r²SCAN+rVV10": 0.17, "optB88-vdW": 0.16, "RPBE": 0.61}}, "rise_from_the_clean_face_eV": {"rev-vdW-DF2": 1.18, "r²SCAN+rVV10": 1.1, "optB88-vdW": 1.24, "RPBE": 1.36, "range": "0.26 eV, 21% of their mean size (0.14 eV without RPBE)", "signs": "agree"}, "in_rev-vdW-DF2": {"bonded": "O to 3 Rh", "bonded_on_the_clean_face": "O to 3 Rh", "bonds_to_the_slab_Å": {"O1–Rh(s)": [1.97, 1.97, 2.01]}, "bader_charge_e": -0.68, "work_function_eV": {"the_layer_alone": 6.59, "with_it": 6.63}, "wavenumbers_cm-1": "380 476 511", "to_the_nearest_spectators_Å": ["O1–O(l) 2.62", "O1–O(l) 2.70", "O1–O(l) 2.77"], "structure_Å": "O1 0.00 0.00 1.11; Rh(s) 0.03 -1.54 -0.11; Rh(s) -1.33 0.75 -0.13; Rh(s) 1.41 0.81 -0.06; O(l) -1.32 2.27 1.12; O(l) 1.42 -2.30 1.09; O(l) 2.77 0.00 1.13"}, "run_times": ["a search for a fragment's layers with the learned potential PET-MAD (84 atoms): 712 s on 16 vCPUs (AMD EPYC).", "anneals by molecular dynamics, and relaxations with a learned potential, and not DFT (74 atoms): 93 s on one shared H100.", "relaxations with a learned potential, and not DFT, 2 runs (74 to 75 atoms): 1 to 2 s each on one shared H100.", "rev-vdW-DF2 relaxation of a slab in our DFT code, 12 runs (74 to 75 atoms): 28 to 116 s each on 16 vCPUs (AMD EPYC, Intel Xeon).", "rev-vdW-DF2 single point on a slab in our DFT code, with a search for lower electronic states, 4 runs (74 to 75 atoms): 18 to 351 s each on 16 vCPUs (AMD EPYC, Intel Xeon).", "a search for a fragment's poses with the learned potential PET-MAD (65 atoms): 32 s on 16 vCPUs (AMD EPYC).", "a search for a fragment's poses among spectators with the learned potential PET-MAD (75 atoms): 112 s on 16 vCPUs (AMD EPYC).", "r²SCAN+rVV10 single point on a slab in our DFT code, with a search for lower electronic states, 2 runs (74 to 75 atoms): 101 to 274 s each on 16 vCPUs (AMD EPYC, Intel Xeon).", "optB88-vdW single point on a slab in our DFT code, with a search for lower electronic states, 2 runs (74 to 75 atoms): 33 to 124 s each on 16 vCPUs (AMD EPYC, Intel Xeon).", "RPBE single point on a slab in our DFT code, with a search for lower electronic states, 2 runs (74 to 75 atoms): 32 to 35 s each on 16 vCPUs (AMD EPYC).", "rev-vdW-DF2 force constants of an adsorbate by finite differences in our DFT code (75 atoms): 176 s on 16 vCPUs (Intel Xeon)."]}